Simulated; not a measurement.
{"formula": "Zn3O(SO4)2", "space_group": "P2_1/m", "property": "point defect", "of": {"defect": "O vacancy", "site": ["O", "2e", 0.9775, 0.25, 0.506]}, "method": {"name": "DD-RSH-CAM supercell at one k-point, with the atoms held where r²SCAN left them after a search in PBEsol, and corrected for its size", "program": "VASP 6.6.1, with our DFT code for the band gap and the permittivities, and pydefect 0.10.1 for the correction", "known_error": "Seven anion vacancies' levels were 0.2 eV from measured ones on average."}, "notes": ["Only the nearest neighbours are listed, so longer bonds may be left out.", "In our tests on nine oxides of Zn, Cd or main-group metals, DD-RSH-CAM's gap was always wider than the measured one, by 0.7 eV on average. So this gap may be too wide, and levels may lie nearer one edge or both than is given.", "The remaining notes are on the crystal's structure and ground state.", "The gap in r²SCAN is typically 20 to 30% too narrow, by our tests."], "caution": "Some of these results are doubtful; see the notes after them.", "structure": {"cell": {"a": 7.397, "b": 6.651, "c": 7.934, "beta": 117.83}, "sites": [["Zn", "2a", 0, 0, 0], ["Zn", "2e", 0.1662, 0.25, 0.7778], ["Zn", "2e", 0.3743, 0.25, 0.2572], ["S", "2e", 0.5556, 0.25, 0.7143], ["S", "2e", 0.8489, 0.25, 0.3], ["O", "2e", 0.1301, 0.25, 0.008], ["O", "2e", 0.3983, 0.25, 0.5135], ["O", "2e", 0.4529, 0.25, 0.8351], ["O", "2e", 0.6333, 0.25, 0.2556], ["O", "2e", 0.9775, 0.25, 0.506], ["O", "4f", 0.1085, 0.5698, 0.7869], ["O", "4f", 0.3108, 0.5703, 0.2422]], "relaxed_in": "r²SCAN", "starting_structure": "a measured one from the Crystallography Open Database"}, "values": {"host_band_gap_eV": 8.34, "stable_charges": [2, 0], "further_charges_may_be_stable": true, "transition_levels": [{"charges": "+2/0", "above_valence_band_eV": 3.81, "below_conduction_band_eV": 4.54}]}, "ground_state": {"method": "r²SCAN", "program": "our DFT code", "energy_above_hull_meV_per_atom": 6, "magnetic_order": "none"}, "notes_on_the_results": {"notes": ["Charges from +2 to 0 were calculated, in a supercell of 84 atoms whose images lie 9.9 Å apart. There, at one mean-value k-point, away from Γ, VASP relaxed eight defect structures with PBEsol, and then, with r²SCAN, the best at each charge that the defect held. A relaxation stops, often at its first step in the second functional, once it is predicted to gain under 4 meV more in the first or 8 meV in the second, and that gain is counted. One that runs out of steps may have up to 50 meV left. The size correction (after Kumagai and Oba) uses a static permittivity of 7.2 to 14.0 by axis. Of two sites it is on the one that is lowest at a charge of +2, by 0.11 eV in PBEsol. Its other charges were started only there, and on another site its levels may differ. Of the seven sites that O has, only three were calculated.", "VASP then ran DD-RSH-CAM on three of the defect's structures and on the perfect cell, with the atoms held. Those are the states that were stable in r²SCAN or might become so, and the hybrid hasn't tested any other charge. The valence-band top is the perfect cell's highest level, moved by r²SCAN's step from its k-point to the true top, and the gap of 8.3 eV is DD-RSH-CAM's by our DFT code. DD-RSH-CAM's share of exact exchange falls from 100% at short range to 36% at long range, which is the inverse of the crystal's electronic permittivity, and is half way between at 0.3 Å.", "As the Fermi level rises through the gap, the defect's charge goes from +2 to 0. (+2/0) lies 3.81 eV above the valence-band top and 4.54 eV below the conduction-band bottom. It takes more than one electron at once (negative U), and there the charge +1 lies 0.36 eV higher. No negative state was found to be stable in the gap.", "Counting from the valence-band top, the study from r²SCAN's energies, in HSE06's gap of 5.6 eV, has (+2/0) at 1.80 eV. That puts (+2/0) 3.81 eV below HSE06's conduction-band bottom.", "At a charge of +2, one S atom nearby moves 1.2 Å away from the site, and then has 4 O at 1.43 to 1.70 Å. At a charge of 0, its nearest S (at first 1.46 Å away) moves about 0.3 Å inwards.", "At a charge of 0, DD-RSH-CAM leaves a force of 2.3 eV/Å, net of any in the perfect cell, on an atom, so that state might gain up to some tenths of an eV by relaxing.", "It didn't settle on every site, so a lower one may have been missed. No run was made at a negative charge, since the search stops where PBEsol shows no level of the defect's own for more electrons, so such a state isn't ruled out."]}, "run_times": {"this_property": ["Our DFT code, r²SCAN DFPT permittivity and Born charges with their ground state (28 atoms, 36 k-points, further k-points of its own for the field's response): 20 s on 16 vCPUs (AMD EPYC).", "Our DFT code, RPA@r²SCAN dielectric matrix at one q-point with its ground state (28 atoms, 2 k-points, 1,440 empty bands, 150 eV screening cutoff): 44 s on 16 vCPUs (AMD EPYC).", "Our DFT code, DD-RSH-CAM single point (28 atoms, 20 k-points): 1.9 min on 16 vCPUs (AMD EPYC).", "Our DFT code, r²SCAN single point (28 atoms, 36 k-points): 11 s on 4 vCPUs (AMD EPYC).", "Our DFT code, HSE06 single point (28 atoms, 20 k-points): 59 s on 16 vCPUs (AMD EPYC).", "Our DFT code, r²SCAN single point with band energies (28 atoms, 64 k-points, bands at 4 k-points): 9 s on 16 vCPUs (AMD EPYC).", "Our DFT code, r²SCAN DFPT Γ-point phonons, permittivity and Born charges with their ground state (28 atoms, 36 k-points, further k-points of its own for the field's response): 91 s on 16 vCPUs (AMD EPYC).", "pydefect, finite-size charge corrections, 10 runs: 2 to 3 s each on 4 vCPUs (AMD EPYC), summing to 25 s.", "Its runs, timed or not, include those on the perfect crystal, and the semilocal search for the defect's structures."]}}